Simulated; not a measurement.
{"formula": "UFeB4", "space_group": "Pbam", "property": "magnetic ground state among collinear orders", "method": {"name": "r²SCAN", "program": "dft", "known_error": "On compounds of Ce, Yb and the actinides in our tests, it told rightly whether a magnet has a net moment or is an antiferromagnet in 29 of 41, and gave moments to 30 of 43 that have no magnetic order."}, "notes": ["The moments are spins alone, and a site's is that within a sphere whose radius is about 0.4 of its atom's shortest bond.", "The values with spin–orbit coupling rest on a further run, with no atom moved and the spins started along c. All the others leave it out.", "The polarisation is averaged over about 0.1 eV.", "Moments that are too large can reverse the polarisation's sign, as they do in iron.", "A partly filled 5f shell has several states in r²SCAN, and a calculation can end in one that is up to 0.1 eV per atom above the lowest, with another gap and another ranking of the magnetic orders. In our tests, r²SCAN's volumes for metals with moments on uranium ran from 4% too small to 7% too large.", "The moments on uranium are the spins alone, without the orbital moment, which opposes the spin and is usually as large or larger. The real moments on uranium, and their order, may be quite different, and in many such metals they vanish.", "In our tests r²SCAN made most magnetic metals' net moments too large, a few by over half. A weak moment can be several times too large, and even a large one may not be real.", "DFT can miss strong correlation in the 5f bands of uranium, so the real states at the Fermi level may be quite different."], "caution": "Some of these results are doubtful; see the notes after them.", "values": {"magnetic_order": "ferromagnetic", "kind_of_order_is_decided_in_this_method": false, "net_moment_μB_per_formula_unit": 2.79, "magnetisation_T": 0.57, "site_moments_μB": {"U": 1.28, "Fe": 1.35}, "spin_polarisation_at_fermi_level_percent": 60, "with_spin_orbit": {"sizes_of_spin_moments_μB": {"U": 0.97, "Fe": 1.43}, "net_spin_moment_μB_per_formula_unit": 2.52}, "without_it_on_the_same_k_points": {"sizes_of_spin_moments_μB": {"U": 1.27, "Fe": 1.34}, "net_spin_moment_μB_per_formula_unit": 2.78}, "list_of_orders": [{"order": "parallel spins", "energy_meV_per_magnetic_atom": 0}, {"order": "spins opposed in all of the Fe–Fe pairs at 2.55 Å, none of the Fe–U pairs at 2.99 Å and none at 3.06 Å", "energy_meV_per_magnetic_atom": 14.5}, {"order": "spins opposed in none of the Fe–Fe pairs at 2.55 Å, half of the Fe–U pairs at 2.99 Å and none at 3.06 Å", "energy_meV_per_magnetic_atom": 17.9}, {"order": "Fe opposed to U (spins opposed in none of the Fe–Fe pairs at 2.55 Å, all of the Fe–U pairs at 2.99 Å and all at 3.06 Å) (1.8 μB on Fe)", "energy_meV_per_magnetic_atom": 47}]}, "structure": {"cell": {"a": 5.886, "b": 11.409, "c": 3.419}, "sites": [["U", "4g", 0.1261, 0.1504, 0], ["Fe", "4g", 0.1319, 0.4115, 0], ["B", "4h", 0.0258, 0.691, 0.5], ["B", "4h", 0.113, 0.5459, 0.5], ["B", "4h", 0.1369, 0.9663, 0.5], ["B", "4h", 0.2176, 0.814, 0.5]], "relaxed_in": "r²SCAN", "starting_structure": "a calculated one from the Materials Project"}, "ground_state": {"method": "r²SCAN", "program": "dft", "energy_above_hull_meV_per_atom": 0}, "notes_on_the_results": {"notes": ["By their coarse meshes of k-points, the list's energies can be several meV off.", "The magnetic order is undecided, since the lowest states are too close to rank with confidence. One of them has a net moment of 3.7 μB per formula unit, and the values are for another.", "This is the lowest state found from 23 collinear starts. The list's distances and energies, per U or Fe atom, are from rougher runs with fewer k-points, on the structure relaxed from parallel spins. With the two compared states relaxed and with the full k-points, the best other state lies 12.5 meV per U or Fe atom higher. The list leaves out further states, from +33 up."]}}